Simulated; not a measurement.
{"formula": "FrRa2Co2F9", "space_group": "R3m", "property": "magnetic ground state among collinear orders", "method": {"name": "r²SCAN+U (U = 2.3 eV on Co)", "program": "dft", "known_error": "On oxides and halides with a U in our tests, it told rightly whether a magnet has a net moment or is an antiferromagnet in 158 of 184, missed measured ordered moments by 0.3 μB on average, and gave an order to 10 of 11 that really have none."}, "notes": ["The moments are spins alone, and a site's is that within a sphere whose radius is about 0.4 of its atom's shortest bond.", "A label such as Co1 counts that element's sites, in the structure's order.", "The values with spin–orbit coupling rest on a further run, with no atom moved and the spins started along c. All the others leave it out.", "Nearly all the compounds of Fr and Ra from which the hull is built are copies of like elements' compounds, so a missing competing phase is likelier than usual.", "In our tests on five chlorides and bromides, the gap in r²SCAN with a U was up to 1.5 eV too narrow. We have tested no fluoride, whose gap may be several eV too narrow."], "caution": "Some of these results are doubtful; see the notes after them.", "values": {"magnetic_order": "ferrimagnetic", "kind_of_order_is_decided_in_this_method": true, "net_moment_μB_per_formula_unit": 0.0, "site_moments_μB": {"Co1": 2.61, "Co2": -2.6, "F2": 0.03, "F3": -0.04}, "with_spin_orbit": {"sizes_of_spin_moments_μB": {"Co": 2.61}}, "without_it_on_the_same_k_points": {"sizes_of_spin_moments_μB": {"Co": 2.61}}, "list_of_orders": [{"order": "the ground state's order (spins opposed in all of the Co1–Co2 pairs at 4.28 Å and all at 4.73 Å)", "energy_meV_per_magnetic_atom": -14.7}, {"order": "spins opposed in all of the Co1–Co2 pairs at 4.28 Å and none at 4.73 Å", "energy_meV_per_magnetic_atom": -14.7}, {"order": "spins opposed in 2/3 of the Co1–Co2 pairs at 4.28 Å and none at 4.73 Å", "energy_meV_per_magnetic_atom": -10.1}, {"order": "spins opposed in 2/3 of the Co1–Co2 pairs at 4.28 Å and all at 4.73 Å", "energy_meV_per_magnetic_atom": -10.1}, {"order": "parallel spins", "energy_meV_per_magnetic_atom": 0}]}, "structure": {"cell": {"a": 6.012, "c": 21.69}, "sites": [["Fr", "3a", 0, 0, 0], ["Ra", "3a", 0, 0, 0.2151], ["Ra", "3a", 0, 0, 0.4229], ["Co", "3a", 0, 0, 0.6074], ["Co", "3a", 0, 0, 0.8256], ["F", "9b", 0.1591, 0.8409, 0.544], ["F", "9b", 0.1643, 0.8357, 0.3174], ["F", "9b", 0.1659, 0.8341, 0.7804]], "relaxed_in": "r²SCAN+U (U = 2.3 eV on Co)", "starting_structure": "a guess, made by putting other elements into another crystal's structure, with its cell estimated from like compounds, by learned potentials and a fit to DFT's volumes"}, "ground_state": {"method": "r²SCAN+U", "program": "dft", "energy_above_hull_meV_per_atom": 7}, "notes_on_the_results": {"notes": ["By their coarse meshes of k-points, the list's energies can be several meV off.", "Its opposed Co moments are equal, as in an antiferromagnet, and it counts as ferrimagnetic only because no symmetry relates their sites. Spins are opposed in all of the Co1–Co2 pairs at 4.28 Å and in all at 4.73 Å. The pairs that F bridges at over 140° are Co–F–Co at 4.28 Å (172°), all opposed.", "This is the lowest state found from nine collinear starts. The list's distances and energies, per Co, are from rougher runs with fewer k-points, on the structure relaxed from parallel spins. With the full k-points, and relaxed only where that promised a gain, this state lies 14.7 meV per Co below parallel spins. Relaxing this order promised next to no gain, so its structure is the one to which the parallel start relaxed. The list leaves out further states, from −5.2 up.", "The electrons with a U may settle in several states, and this is the lowest that a search found in this cell."]}}